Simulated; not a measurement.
{"material": "amorphous SiO₂/largely crystalline HfO₂ with an oxide layer of 50% Ba and 50% La, at 3.6×10¹⁴ cations/cm²", "family": "thinner and thicker dipole layers between amorphous silica and largely crystalline hafnia", "design": {"dopant": "La", "codopant": "Ba", "share": 50, "cations": 4}, "added_cations_1e14_per_cm2": {"Ba": 1.81, "La": 1.81}, "method": "Learned potentials made this structure. NEP89 quenched the two films, and PET-MAD relaxed them, and then, with every mass set to 25 u, melted the middle of the stack at 5000 K, held it at 3200 K for 4.5 ps, cooled it to 1400 K in 9 ps and then to 100 K, and relaxed it. r²SCAN at 500 eV (PAW, Γ point, dipole correction) then relaxed it for up to 12 steps, towards 0.12 eV/Å. Atoms tagged 0 stayed where the potentials put them, and those tagged 2 moved as one body. The undoped stacks' and crystalline oxides' values were calculated beforehand in the DFT code, with the same PAW files. A threshold shift is the vacuum step of a blank, which is the same stack with a layer of HfO₂, less this stack's. The blank's layer has as many cations as this one. What HSE06 adds to the blank is taken from a blank with eight. No cell was tested for whether bonds still join the silica to the hafnia.", "check_against_measurements": "At this dose the method failed its check. With La, Al and Y, mean shifts from the blank were 0.165 V off, where predicting no shift gives 0.166, though the three came out in the measured order. From the stack with no layer, which wasn't the check's zero, they were 0.05 V off. The measured values were interpolated or scaled from other doses, and the other elements and quantities are unchecked at this one. No measured shift was compared for Ba. Measured with La alone, in other stacks: −55 mV for each 10¹⁴/cm² (Suarez-Segovia et al., IEEE Electron Device Letters), and −0.35 V from a cap of unknown dose (Sato et al., VLSI Symposium 2008).", "limits": "There is no silicon channel, gate metal or fixed charge, and the layer was put at the interface by hand. The potentials have no explicit long-range electrostatics. PET-MAD's energies favour large dipoles more than r²SCAN's do, so it probably exaggerates differences between layers. The slab's free faces can set its gap. The melt's height is fixed by an assumed volume for each oxide, which the added thickness mostly repeats.", "note": "This is one small glass. Its step scatters from glass to glass by 0.6 to 1.2 V, depending on the layer, so only the mean of many is a prediction. A state's shares are as the DFT code divides it among the atoms, and another division would give other shares.", "zero_of_the_shifts": "The blank only adds HfO₂ to HfO₂, which should shift nothing, yet its vacuum step lies 0.21 ± 0.05 V from that of the stack with no layer, for an unknown cause. So the zero of these shifts is unsure by about that much, and those from the blank were mostly more negative than the measured ones.", "threshold_shift_of_all_cells_V": {"mean": -0.642, "standard_error": 0.069, "cells": 128, "mean_from_the_stack_with_no_layer": -0.429}, "r2SCAN": {"vacuum_step_hafnia_less_silica_eV": -0.346, "slab_gap_eV": 3.97, "highest_filled_state_shares": {"O": 0.96, "Si": 0.0, "Hf": 0.04, "Ba": 0.0, "La": 0.0}, "lowest_empty_state_shares": {"O": 0.45, "Si": 0.01, "Hf": 0.51, "Ba": 0.01, "La": 0.02}, "threshold_shift_V": -1.529, "largest_force_left_eV_per_angstrom": 0.112, "dopants": {"Ba": {"effective_coordination_number": 5.41, "oxygen_bond_angstrom": 2.701, "share_of_its_oxygens_on_Si": 0.83, "share_of_its_oxygens_on_Hf": 0.42}, "La": {"effective_coordination_number": 4.79, "oxygen_bond_angstrom": 2.41, "share_of_its_oxygens_on_Si": 0.6, "share_of_its_oxygens_on_Hf": 0.7}}, "Si_O_Si_bridges": 41, "oxygens_on_one_Si": 14, "O_O_bonds": 0}, "structure_from_the_learned_potentials": {"cell_angstrom": [10.5, 10.5, 28.0], "elements": "O Si Si Si O O O Si O O O Si Si O Si O Si Si Si O Si O O Si O O O Si Si O O O O O Si O O Si O O Si O O O O Si O O Si O O O O Si O Si O O O Si Si O O Si O O O O O O O O Hf O O Hf O O O O Hf O O Hf Hf O Hf O O O Hf O Hf O O O O O Hf O Hf O O O Hf O O Hf O O Hf Hf O O Hf O O O O Hf Hf O O O O Hf O Hf O O Hf O O O Hf O O O Hf O Hf O O Hf Ba La O La O O O Ba O", "tags": "111000111110010001101110010110011100010110000011001010110000011100100001212122111212211222111112212121112212111121222211221111222212112222221121111111111", "positions_angstrom": [[2.378, 4.533, 11.727], [3.869, 4.054, 11.413], [6.729, 6.948, 9.062], [1.159, 3.825, 5.923], [6.919, 7.622, 5.939], [6.469, 1.469, 6.16], [9.916, 4.361, 9.891], [8.221, 4.405, 10.184], [1.259, 0.738, 12.79], [7.208, 9.116, 12.635], [3.26, 0.716, 10.891], [8.874, 3.632, 6.249], [10.361, 4.846, 8.424], [8.989, 7.478, 15.698], [3.841, 4.795, 5.727], [1.033, 4.197, 7.51], [7.846, 0.888, 6.838], [7.064, 1.475, 9.659], [4.397, 0.168, 9.838], [4.77, 3.497, 5.328], [5.691, 6.527, 11.95], [7.354, 0.794, 11.097], [5.959, 2.695, 14.348], [8.081, 8.376, 6.823], [1.217, 0.791, 8.16], [8.238, 4.566, 11.76], [1.856, 8.238, 7.341], [8.139, 6.372, 16.529], [0.503, 10.474, 9.432], [8.982, 2.022, 6.542], [10.392, 9.069, 8.793], [4.304, 2.728, 12.236], [5.308, 9.684, 10.758], [6.738, 6.404, 13.19], [2.26, 1.358, 7.057], [3.602, 4.779, 7.326], [3.718, 9.927, 8.551], [2.228, 10.358, 11.819], [2.317, 4.683, 5.135], [7.587, 3.003, 9.735], [3.624, 8.053, 13.633], [7.567, 8.204, 8.382], [1.594, 2.268, 5.909], [10.159, 4.002, 5.297], [4.715, 6.122, 5.405], [6.066, 3.047, 6.211], [6.144, 7.205, 10.539], [5.436, 1.353, 9.44], [0.318, 7.854, 7.816], [0.245, 6.421, 8.59], [1.41, 9.592, 10.623], [8.157, 9.908, 6.282], [3.543, 1.563, 14.457], [4.162, 3.597, 8.269], [10.187, 1.033, 10.244], [6.389, 10.227, 11.868], [7.372, 3.883, 5.687], [3.384, 2.216, 7.87], [7.768, 0.681, 8.423], [3.17, 9.232, 7.174], [5.41, 7.195, 6.415], [3.968, 3.866, 9.803], [5.13, 5.035, 11.704], [4.813, 1.903, 13.518], [5.585, 6.609, 7.93], [2.811, 0.039, 6.281], [2.877, 9.289, 12.853], [9.612, 7.793, 6.696], [8.996, 4.578, 7.571], [4.389, 8.449, 6.483], [5.712, 3.369, 7.783], [5.552, 0.508, 13.062], [4.123, 0.133, 22.437], [8.855, 5.626, 17.783], [5.595, 0.134, 21.052], [3.104, 10.337, 18.885], [2.83, 8.891, 22.809], [8.115, 7.132, 20.857], [8.802, 3.277, 14.052], [4.736, 8.246, 14.772], [0.275, 1.701, 17.848], [8.118, 3.633, 20.858], [1.208, 0.862, 16.171], [4.123, 3.634, 22.439], [6.707, 5.386, 21.343], [4.183, 8.628, 18.832], [8.48, 5.205, 13.667], [5.59, 7.135, 21.049], [0.024, 1.883, 22.86], [0.023, 8.885, 22.862], [7.445, 0.242, 18.358], [6.593, 5.376, 19.186], [7.85, 3.799, 18.698], [9.328, 0.375, 17.986], [1.473, 5.527, 19.158], [2.87, 0.135, 20.851], [5.271, 8.882, 22.865], [1.639, 8.944, 19.045], [9.375, 3.633, 22.44], [2.457, 7.02, 14.15], [1.456, 5.388, 21.338], [0.348, 8.833, 14.395], [4.319, 7.311, 12.356], [1.641, 1.406, 19.146], [1.46, 1.886, 21.336], [0.339, 7.137, 21.047], [4.223, 6.373, 17.749], [6.71, 1.884, 21.345], [3.903, 0.999, 17.523], [9.843, 3.373, 18.51], [2.523, 7.146, 18.58], [5.78, 7.242, 18.725], [5.595, 3.635, 21.052], [7.715, 3.013, 16.897], [1.459, 8.886, 21.335], [0.344, 0.136, 21.046], [0.021, 5.385, 22.862], [5.268, 5.385, 22.865], [6.805, 8.972, 19.141], [3.085, 2.252, 16.261], [9.373, 7.134, 22.439], [8.121, 0.128, 20.859], [10.285, 5.152, 15.586], [1.384, 6.783, 16.905], [6.932, 0.315, 16.415], [0.531, 6.933, 14.992], [2.868, 3.636, 20.855], [9.378, 0.132, 22.438], [8.081, 5.386, 22.813], [8.084, 1.886, 22.814], [0.334, 0.19, 14.516], [2.828, 5.39, 22.808], [6.922, 1.982, 19.198], [4.04, 3.91, 16.13], [6.708, 8.884, 21.342], [2.863, 7.144, 20.853], [0.342, 3.636, 21.047], [2.831, 1.887, 22.808], [4.12, 7.136, 22.437], [5.271, 1.884, 22.865], [0.382, 4.924, 17.494], [7.429, 5.347, 15.474], [8.081, 8.884, 22.815], [7.644, 2.104, 15.203], [1.37, 6.827, 11.433], [4.985, 5.735, 15.552], [7.671, 5.661, 9.355], [7.131, 9.012, 14.855], [10.148, 6.216, 13.223], [8.923, 0.575, 14.594], [1.413, 3.275, 16.957], [0.103, 2.847, 11.909], [6.763, 7.221, 16.952]]}, "structure_after_r2SCAN": {"cell_angstrom": [10.5, 10.5, 28.0], "elements": "O Si Si Si O O O Si O O O Si Si O Si O Si Si Si O Si O O Si O O O Si Si O O O O O Si O O Si O O Si O O O O Si O O Si O O O O Si O Si O O O Si Si O O Si O O O O O O O O Hf O O Hf O O O O Hf O O Hf Hf O Hf O O O Hf O Hf O O O O O Hf O Hf O O O Hf O O Hf O O Hf Hf O O Hf O O O O Hf Hf O O O O Hf O Hf O O Hf O O O Hf O O O Hf O Hf O O Hf Ba La O La O O O Ba O", "tags": "111000111110010001101110010110011100010110000011001010110000011100100001212122111212211222111112212121112212111121222211221111222212112222221121111111111", "positions_angstrom": [[2.494, 4.549, 11.81], [3.967, 4.08, 11.405], [6.739, 6.946, 9.062], [1.159, 3.825, 5.923], [6.919, 7.622, 5.939], [6.469, 1.469, 6.16], [9.921, 4.362, 9.886], [8.229, 4.411, 10.228], [1.243, 0.779, 12.737], [7.143, 9.08, 12.594], [3.216, 0.808, 10.824], [8.874, 3.632, 6.249], [10.361, 4.846, 8.424], [8.901, 7.543, 15.474], [3.841, 4.795, 5.727], [1.033, 4.197, 7.51], [7.846, 0.888, 6.838], [7.074, 1.48, 9.666], [4.378, 0.212, 9.826], [4.77, 3.497, 5.328], [5.758, 6.57, 11.947], [7.341, 0.776, 11.091], [5.99, 2.781, 14.346], [8.081, 8.376, 6.823], [1.217, 0.791, 8.16], [8.305, 4.6, 11.793], [1.856, 8.238, 7.341], [8.092, 6.501, 16.432], [0.485, 10.49, 9.43], [8.982, 2.022, 6.542], [10.392, 9.069, 8.793], [4.475, 2.738, 12.15], [5.235, 9.731, 10.791], [6.78, 6.42, 13.196], [2.26, 1.358, 7.057], [3.602, 4.779, 7.326], [3.718, 9.927, 8.551], [2.219, 10.42, 11.765], [2.317, 4.683, 5.135], [7.593, 3.01, 9.763], [3.617, 8.121, 13.567], [7.567, 8.204, 8.382], [1.594, 2.268, 5.909], [10.159, 4.002, 5.297], [4.715, 6.122, 5.405], [6.066, 3.047, 6.211], [6.176, 7.268, 10.529], [5.448, 1.362, 9.415], [0.318, 7.854, 7.816], [0.245, 6.421, 8.59], [1.41, 9.621, 10.594], [8.157, 9.908, 6.282], [3.534, 1.69, 14.367], [4.162, 3.597, 8.269], [10.185, 1.068, 10.233], [6.36, 10.238, 11.871], [7.372, 3.883, 5.687], [3.384, 2.216, 7.87], [7.768, 0.681, 8.423], [3.17, 9.232, 7.174], [5.41, 7.195, 6.415], [3.947, 3.894, 9.79], [5.221, 5.082, 11.616], [4.868, 1.966, 13.507], [5.585, 6.609, 7.93], [2.811, 0.039, 6.281], [2.924, 9.35, 12.748], [9.612, 7.793, 6.696], [8.996, 4.578, 7.571], [4.389, 8.449, 6.483], [5.712, 3.369, 7.783], [5.604, 0.542, 13.111], [4.056, 0.352, 22.324], [8.834, 5.85, 17.717], [5.529, 0.353, 20.94], [3.042, 10.54, 18.78], [2.764, 9.109, 22.697], [8.049, 7.351, 20.745], [8.906, 3.322, 14.033], [4.671, 8.349, 14.746], [0.183, 1.957, 17.754], [8.052, 3.852, 20.746], [1.094, 1.159, 16.027], [4.056, 3.852, 22.327], [6.64, 5.605, 21.231], [4.134, 8.839, 18.732], [8.57, 5.272, 13.724], [5.524, 7.353, 20.937], [-0.043, 2.102, 22.748], [-0.043, 9.103, 22.75], [7.452, 0.453, 18.32], [6.553, 5.571, 19.064], [7.849, 3.99, 18.625], [9.332, 0.54, 17.94], [1.424, 5.755, 19.067], [2.803, 0.353, 20.739], [5.204, 9.101, 22.752], [1.587, 9.146, 18.915], [9.308, 3.852, 22.328], [2.429, 7.089, 14.016], [1.39, 5.606, 21.225], [0.47, 8.994, 14.544], [4.371, 7.322, 12.362], [1.564, 1.614, 19.019], [1.394, 2.104, 21.224], [0.272, 7.355, 20.934], [4.188, 6.58, 17.65], [6.644, 2.102, 21.232], [3.824, 1.188, 17.396], [9.851, 3.631, 18.527], [2.485, 7.353, 18.472], [5.744, 7.446, 18.621], [5.528, 3.853, 20.94], [7.972, 3.021, 16.869], [1.393, 9.105, 21.223], [0.277, 0.354, 20.934], [-0.045, 5.604, 22.75], [5.202, 5.604, 22.753], [6.757, 9.179, 19.027], [2.99, 2.42, 16.146], [9.306, 7.353, 22.327], [8.054, 0.346, 20.747], [10.178, 5.301, 15.49], [1.365, 6.924, 16.784], [6.916, 0.469, 16.378], [0.528, 7.045, 14.877], [2.801, 3.855, 20.743], [9.311, 0.35, 22.326], [8.015, 5.605, 22.701], [8.017, 2.105, 22.702], [0.26, 0.33, 14.452], [2.761, 5.608, 22.696], [6.865, 2.207, 19.098], [3.965, 4.06, 15.986], [6.642, 9.103, 21.23], [2.797, 7.362, 20.741], [0.276, 3.855, 20.935], [2.765, 2.105, 22.696], [4.053, 7.354, 22.325], [5.205, 2.102, 22.753], [0.343, 5.135, 17.43], [7.396, 5.359, 15.491], [8.015, 9.102, 22.703], [7.684, 2.168, 15.17], [1.473, 6.845, 11.351], [4.979, 5.853, 15.473], [7.664, 5.652, 9.373], [7.041, 9.154, 14.834], [10.212, 6.305, 13.112], [8.829, 0.582, 14.487], [1.357, 3.514, 16.861], [0.209, 2.956, 11.91], [6.736, 7.38, 16.836]]}, "run_times": ["melt and quench of 2 cells with the learned potential PET-MAD, 64 runs (153 atoms): 1,863 to 4,908 s each on 4 vCPUs (AMD EPYC, Intel Xeon).", "r²SCAN relaxation, 128 runs (153 atoms): 119 to 816 s each on 16 vCPUs (AMD EPYC, Intel Xeon).", "HSE06 single point, 4 runs (153 atoms): 329 to 444 s each on 16 vCPUs (AMD EPYC)."]}